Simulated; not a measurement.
{"series": "The ions of TaO(OMe)ₙ, in the gas", "what_changes": "the number of OMe ligands, n", "about": "These values are gathered from the members' own records, and the series may have further members that aren't given here. A pair of members is compared in the methods that have both. The methods disagree on it if two put it in opposite orders, each by more than any stated margin, and it's otherwise too close to tell if one is within that margin. Signs are counted likewise. A percentage is null where the mean size is within the margin. Agreement between methods doesn't show that they're right.", "quantities": [{"quantity": "the vertical ionisation energy, in eV", "methods_and_checks": ["Single points in PySCF, in a triple-zeta basis with diffuse functions (quadruple zeta for CCSD(T)), on ωB97X-D3(BJ) structures, with a shared spin–orbit shift and, unless the value is vertical, zero-point energy. A member may never have been made. The check that follows covers only the members that are marked as within it. On 24 measured vertical ionisation energies of transition metals' compounds (d⁰ and d¹⁰ halides and oxides, metallocenes and two carbonyls), ωB97M-V is off by a mean of 0.22 eV (2.3%), which passes the limit of 5% that was set beforehand, as do its trends."], "members": [{"member": "TaO", "ωB97M-V": 8.11, "PBE0-D3(BJ)": 7.82, "r²SCAN-D4": 7.79, "B2GP-PLYP-D3(BJ)": 7.88, "CCSD(T)": 7.99}, {"member": "TaO(OMe)", "note": "In ωB97M-V, TaO(OMe) is a mixture of spins (⟨S²⟩ is 0.18, against 0.00 for a pure singlet), and no energy is corrected for that.", "ωB97M-V": 7.48, "PBE0-D3(BJ)": 7.31, "r²SCAN-D4": 7.23, "B2GP-PLYP-D3(BJ)": 7.18, "CCSD(T)": 7.42}, {"member": "TaO(OMe)2", "ωB97M-V": 7.77, "PBE0-D3(BJ)": 7.76, "r²SCAN-D4": 7.75, "B2GP-PLYP-D3(BJ)": 7.61, "CCSD(T)": 7.69}, {"member": "TaO(OMe)3", "ωB97M-V": 10.4, "PBE0-D3(BJ)": 9.81, "r²SCAN-D4": 9.39, "B2GP-PLYP-D3(BJ)": 10.14}], "agreement": {"margin": 0.05, "all methods": {"on_each_member's_sign": {"agree": 4, "disagree": 0}, "on_each_pair's_order": {"agree": 5, "disagree": 0, "too_close_to_tell": 1}}, "PBE0-D3(BJ) against ωB97M-V": {"on_each_member's_sign": {"agree": 4, "disagree": 0}, "on_each_pair's_order": {"agree": 6, "disagree": 0}, "mean_difference": -0.265, "mean_absolute_difference_as_percent_of_the_mean_size": 3.1, "mean_absolute_difference_in_changes_between_members_as_percent_of_their_mean_size": 20.4}, "r²SCAN-D4 against ωB97M-V": {"on_each_member's_sign": {"agree": 4, "disagree": 0}, "on_each_pair's_order": {"agree": 5, "disagree": 0, "too_close_to_tell": 1}, "mean_difference": -0.4, "mean_absolute_difference_as_percent_of_the_mean_size": 4.7, "mean_absolute_difference_in_changes_between_members_as_percent_of_their_mean_size": 33.4}, "B2GP-PLYP-D3(BJ) against ωB97M-V": {"on_each_member's_sign": {"agree": 4, "disagree": 0}, "on_each_pair's_order": {"agree": 6, "disagree": 0}, "mean_difference": -0.237, "mean_absolute_difference_as_percent_of_the_mean_size": 2.8, "mean_absolute_difference_in_changes_between_members_as_percent_of_their_mean_size": 4.9}, "CCSD(T) against ωB97M-V": {"on_each_member's_sign": {"agree": 3, "disagree": 0}, "on_each_pair's_order": {"agree": 3, "disagree": 0}, "mean_difference": -0.0867, "mean_absolute_difference_as_percent_of_the_mean_size": 1.1, "mean_absolute_difference_in_changes_between_members_as_percent_of_their_mean_size": 9.5}}}, {"quantity": "the adiabatic ionisation energy, in eV", "methods_and_checks": ["Single points in PySCF, in a triple-zeta basis with diffuse functions (quadruple zeta for CCSD(T)), on ωB97X-D3(BJ) structures, with a shared spin–orbit shift and, unless the value is vertical, zero-point energy. A member may never have been made. Each ion has the lowest form that any start reached. Other isomers weren't searched for, and may lie lower. The check that follows covers only the members that are marked as within it. On 23 measured adiabatic ionisation energies of transition metals' compounds (small oxides, carbonyls, Cp compounds and three monofluorides), ωB97M-V is off by a mean of 0.22 eV (2.9%), which passes the limit of 5% that was set beforehand, as do its trends."], "members": [{"member": "TaO", "ωB97M-V": 8.08, "PBE0-D3(BJ)": 7.8, "r²SCAN-D4": 7.77, "B2GP-PLYP-D3(BJ)": 7.89, "CCSD(T)": 8.0}, {"member": "TaO(OMe)", "note": "In ωB97M-V, TaO(OMe) is a mixture of spins (⟨S²⟩ is 0.18, against 0.00 for a pure singlet), and no energy is corrected for that.", "ωB97M-V": 7.35, "PBE0-D3(BJ)": 7.18, "r²SCAN-D4": 7.11, "B2GP-PLYP-D3(BJ)": 7.09, "CCSD(T)": 7.34}, {"member": "TaO(OMe)2", "ωB97M-V": 7.29, "PBE0-D3(BJ)": 7.22, "r²SCAN-D4": 7.18, "B2GP-PLYP-D3(BJ)": 7.12, "CCSD(T)": 7.23}, {"member": "TaO(OMe)3", "ωB97M-V": 9.31, "PBE0-D3(BJ)": 9.17, "r²SCAN-D4": 9.13, "B2GP-PLYP-D3(BJ)": 9.42}], "agreement": {"margin": 0.05, "all methods": {"on_each_member's_sign": {"agree": 4, "disagree": 0}, "on_each_pair's_order": {"agree": 5, "disagree": 1}}, "PBE0-D3(BJ) against ωB97M-V": {"on_each_member's_sign": {"agree": 4, "disagree": 0}, "on_each_pair's_order": {"agree": 5, "disagree": 0, "too_close_to_tell": 1}, "mean_difference": -0.165, "mean_absolute_difference_as_percent_of_the_mean_size": 2.1, "mean_absolute_difference_in_changes_between_members_as_percent_of_their_mean_size": 9.7}, "r²SCAN-D4 against ωB97M-V": {"on_each_member's_sign": {"agree": 4, "disagree": 0}, "on_each_pair's_order": {"agree": 5, "disagree": 1}, "mean_difference": -0.21, "mean_absolute_difference_as_percent_of_the_mean_size": 2.6, "mean_absolute_difference_in_changes_between_members_as_percent_of_their_mean_size": 9.7}, "B2GP-PLYP-D3(BJ) against ωB97M-V": {"on_each_member's_sign": {"agree": 4, "disagree": 0}, "on_each_pair's_order": {"agree": 5, "disagree": 0, "too_close_to_tell": 1}, "mean_difference": -0.128, "mean_absolute_difference_as_percent_of_the_mean_size": 2.3, "mean_absolute_difference_in_changes_between_members_as_percent_of_their_mean_size": 16.6}, "CCSD(T) against ωB97M-V": {"on_each_member's_sign": {"agree": 3, "disagree": 0}, "on_each_pair's_order": {"agree": 3, "disagree": 0}, "mean_difference": -0.05, "mean_absolute_difference_as_percent_of_the_mean_size": 0.7, "mean_absolute_difference_in_changes_between_members_as_percent_of_their_mean_size": 8.9}}}, {"quantity": "the adiabatic electron affinity, in eV"}, {"quantity": "the peak of the total cross section for ionisation by electrons, in Å²", "methods_and_checks": ["The binary-encounter-Bethe (BEB) model, on PySCF's Hartree–Fock orbitals with its threshold moved to DFT's ionisation energy, or on G₀W₀'s levels from ωB97X-D3(BJ). Both have core potentials beyond Ne. On 1 measured peak cross section of a transition metal's compound, BEB on Hartree–Fock's levels is off by 0.30 Å² (2.0%), but that is too few to judge."], "members": [{"member": "TaO", "BEB on Hartree–Fock's levels": 6.6, "BEB on G₀W₀'s levels": 7.53}, {"member": "TaO(OMe)", "note": "In ωB97M-V, TaO(OMe) is a mixture of spins (⟨S²⟩ is 0.18, against 0.00 for a pure singlet), and no energy is corrected for that.", "BEB on Hartree–Fock's levels": 10.4, "BEB on G₀W₀'s levels": 11.8}, {"member": "TaO(OMe)2", "BEB on Hartree–Fock's levels": 13.8, "BEB on G₀W₀'s levels": 16.1}, {"member": "TaO(OMe)3", "BEB on Hartree–Fock's levels": 17.4, "BEB on G₀W₀'s levels": 20.5}], "agreement": {"BEB on G₀W₀'s levels against BEB on Hartree–Fock's levels": {"on_each_member's_sign": {"agree": 4, "disagree": 0}, "on_each_pair's_order": {"agree": 6, "disagree": 0}, "mean_difference": 1.93, "mean_absolute_difference_as_percent_of_the_mean_size": 16.0, "mean_absolute_difference_in_changes_between_members_as_percent_of_their_mean_size": 20.7}}}, {"quantity": "the mean static electronic polarisability, in Å³", "methods_and_checks": ["ωB97M-V without its VV10 term, in PySCF, with all electrons in x2c-TZVPPall and diffuse functions. The polarisability is the electronic part alone, from the dipole in small static fields. The check that follows covers only the members that are marked as within it. On 16 measured polarisabilities (of hydrides, halides, three metallocenes and OsO4), ωB97M-V is off by a mean of 0.31 Å³ (3.6%), which passes the limit of 6% that was set beforehand, as do its trends."], "members": [{"member": "TaO", "ωB97M-V": 10.7}, {"member": "TaO(OMe)", "note": "In ωB97M-V, TaO(OMe) is a mixture of spins (⟨S²⟩ is 0.18, against 0.00 for a pure singlet), and no energy is corrected for that.", "ωB97M-V": 12.6}, {"member": "TaO(OMe)2", "ωB97M-V": 12.2}, {"member": "TaO(OMe)3", "ωB97M-V": 14.0}]}]}